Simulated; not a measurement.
{"formula": "InCr3Te3", "space_group": "P6_3/m", "property": "magnetic ordering temperature, exchange couplings and magnons", "method": {"name": "r²SCAN linear response, with a classical Monte Carlo", "program": "The DFT code and UppASD 6.0.2"}, "notes": ["These values belong to the calculated collinear order, which may well not be the real one, and another order would have others.", "The spins are turned slightly, with all the electrons free to relax, and the energy is mapped on E = −Σ J e·e over pairs of unit vectors, so a positive J favours parallel spins.", "The model leaves out anisotropy, which can hold a collinear order against a small gain.", "The Curie–Weiss temperature is much rougher than an ordering temperature, and can have the wrong sign where couplings compete.", "A coupling's neighbours are the number of such pairs that an atom of its first site has, on average.", "With the same couplings, quantum spins S would have mean-field and Curie–Weiss temperatures (S + 1)/S times as large as these classical ones.", "The values leave out spin–orbit coupling.", "The remaining notes are on the crystal's structure and ground state.", "r²SCAN can choose the wrong magnetic order, or give one to a crystal that really has none.", "r²SCAN puts the magnetic metals Cr, Fe and Co too low in energy beside many of their compounds, so this crystal's energy above the hull may be too high."], "caution": "Some of these results are doubtful; see the notes after them.", "values": {"neel_temperature_K": null, "mean_field_temperature_K": null, "curie_weiss_temperature_K": -1320, "model_keeps_the_order": false, "magnon_bandwidth_meV": null, "mean_spins_with_what_they_induce_μB": {"Cr": 3.52}, "chief_couplings": [{"pair": "Cr–Cr", "distance_Å": 2.95, "neighbours": 4, "spins": "opposed", "J_meV": -73.4}, {"pair": "Cr–Cr", "distance_Å": 3.04, "neighbours": 2, "spins": "parallel", "J_meV": -40.5}, {"pair": "Cr–Cr", "distance_Å": 4.24, "neighbours": 2, "spins": "opposed", "J_meV": -4.8}, {"pair": "Cr–Cr", "distance_Å": 4.73, "neighbours": 2, "spins": "parallel", "J_meV": 18.7}, {"pair": "Cr–Cr", "distance_Å": 9.2, "neighbours": 2, "spins": "opposed", "J_meV": -1.2}]}, "structure": {"cell": {"a": 9.438, "c": 4.727}, "sites": [["In", "2c", "1/3", "2/3", 0.25], ["Cr", "6h", 0.0385, 0.2025, 0.25], ["Te", "6h", 0.3656, 0.2964, 0.25]], "relaxed_in": "r²SCAN", "starting_structure": "a guess, made by putting other elements into another crystal's structure, and relaxing or resizing it with learned potentials"}, "ground_state": {"method": "r²SCAN", "program": "dft", "energy_above_hull_meV_per_atom": 104, "magnetic_order": "antiferromagnetic"}, "notes_on_the_results": {"notes": ["In this calculation it is an insulator.", "All of one atom's couplings add up to: Cr +247 meV. In such a sum each counts as positive where it favours this order. The model fades them out between 7 and 14 Å, and each sum is of the faded ones, though the chief couplings are given whole. In the model, parallel spins lie 294 meV per spin above this order, with the structure held.", "Cooled in UppASD, the model ends in a spiral or canted state, 1.8 meV per spin below this order. That gain is 1.4% of the cooled state's energy. In that state the Cr–Cr pairs at 8.73 Å that are opposed in this order have a mean cosine of +0.51, and the Cr–Cr pairs at 9.20 Å that are opposed in this order have a mean cosine of +0.49.", "In a classical Monte Carlo (UppASD) the cooled state orders at 232 K, against 970 K in mean field. Since that state isn't the collinear order that was calculated, neither of its temperatures is given as a value. Its couplings of over a twentieth of the strongest join the spins only into chains. The Monte Carlo's figure then rests on what little holds the order together, and on the shape of the sample that was simulated, so it isn't given as a value. Whether and where the real crystal orders would also depend on quantum fluctuations and on the anisotropy, which is left out.", "The response is on a k-mesh of 112 points, with a smearing of 0.05 eV.", "For Cr, Mn, Fe and Ni, r²SCAN's couplings are usually too strong (judging by Alaei et al., arXiv:2504.15764). Classical spins order too low, which partly hides that in the temperature.", "The remaining notes are on the crystal's structure and ground state.", "The crystal's relaxation moved far from the starting structure.", "Without a U, the gap in r²SCAN of a compound with moments on an open d shell can be several times too narrow."]}, "run_times": {"this_property": ["r²SCAN single point (14 atoms, 54 k-points, spin-polarised, light settings): 32 s on 4 vCPUs (Intel Xeon).", "r²SCAN single point with exchange couplings (14 atoms, 112 k-points, spin-polarised): 4.2 min on 16 vCPUs (Intel Xeon).", "UppASD, classical Heisenberg Monte Carlo temperature scan with the model's ground state (6 spins and 558 couplings per cell, supercells of some thousands of spins): 7.8 min on 2 vCPUs (AMD EPYC).", "Together these used 84 vCPU-minutes."]}}